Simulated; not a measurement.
{"formula": "MnIrAsO6", "space_group": "P-31c", "property": "magnetic ground state among collinear orders", "method": {"name": "r²SCAN+U (U = 1.7 eV on Mn)", "program": "The DFT code, and the DFT code for spin–orbit coupling, in r²SCAN's locally collinear form", "known_error": "On oxides and halides with a U in our tests, it told rightly whether a magnet has a net moment or is an antiferromagnet in 158 of 184, missed measured ordered moments by 0.3 μB on average, and gave an order to 10 of 11 that really have none. Its competing phases and elements may have used any of our builds. Put on one zero, their energies agreed within 0.13 meV per atom in nine of ten, but about one magnetic run in fifty ended in another state."}, "notes": ["The moments are spins alone, and a site's is that within a sphere whose radius is about 0.4 of its atom's shortest bond. That holds only a third to three quarters of a 4d or 5d ion's spin.", "The values with spin–orbit coupling rest on a further run, with no atom moved and the spins started along c. All the others leave it out.", "The polarisation is averaged over about 0.1 eV.", "The magnetic orders were compared without spin–orbit coupling, which is strong on Ir, and can change which is lowest."], "caution": "Some of these results are doubtful; see the notes after them.", "values": {"magnetic_order": "ferrimagnetic", "kind_of_order_is_decided_in_this_method": true, "net_moment_μB_per_formula_unit": 3.0, "magnetisation_T": 0.36, "site_moments_μB": {"Mn": 4.13, "Ir": -0.68, "O": -0.1}, "spin_polarisation_at_fermi_level_percent": 100, "whole_band_gap_of_the_insulating_spin_eV": 3.57, "with_spin_orbit": {"sizes_of_spin_moments_μB": {"Mn": 4.14, "Ir": 0.62}, "net_spin_moment_μB_per_formula_unit": 3.15}, "without_it_on_the_same_k_points": {"sizes_of_spin_moments_μB": {"Mn": 4.14, "Ir": 0.68}, "net_spin_moment_μB_per_formula_unit": 3.0}, "list_of_orders": [{"order": "parallel spins on Mn with Ir opposed", "energy_meV_per_magnetic_atom": 0}, {"order": "spins opposed in none of the Mn–Mn pairs at 4.47 Å and 1/3 at 5.00 Å", "energy_meV_per_magnetic_atom": 56}, {"order": "spins opposed in all of the Mn–Mn pairs at 4.47 Å and none at 5.00 Å", "energy_meV_per_magnetic_atom": 68}, {"order": "parallel spins on Mn with Ir opposed and other moments on Ir", "energy_meV_per_magnetic_atom": 75}]}, "structure": {"cell": {"a": 4.996, "c": 8.939}, "sites": [["Mn", "2b", 0, 0, 0], ["Ir", "2c", "1/3", "2/3", 0.25], ["As", "2d", "2/3", "1/3", 0.25], ["O", "12i", 0.0168, 0.3658, 0.636]], "relaxed_in": "r²SCAN+U (U = 1.7 eV on Mn)", "starting_structure": "a calculated one from the Alexandria database"}, "ground_state": {"method": "r²SCAN+U", "program": "The DFT code, and the DFT code for spin–orbit coupling, in r²SCAN's locally collinear form", "energy_above_hull_meV_per_atom": 78}, "notes_on_the_results": {"notes": ["By their coarse meshes of k-points, the list's energies can be several meV off.", "Spins are opposed in all of the Ir–Mn pairs at 3.65 Å and in none of the Mn–Mn pairs at 4.47 Å.", "This is the lowest state found from ten collinear starts. The list's distances and energies, per Mn or Ir atom, are from rougher runs with fewer k-points, on the structure relaxed from parallel spins. With the two compared states relaxed and with the full k-points, the best other state of short period whose large spins aren't parallel (spins opposed in all of the pairs at 4.47 Å and none at 5.00 Å) lies 55 meV per Mn or Ir atom higher. An order that turns over less often, as with two layers up and two down, or unevenly, as with one spin in four, lies closer to parallel spins, at +51 meV per Mn or Ir atom with the full k-points, but isn't counted as the best other state. The list leaves out further states, from +82 up.", "The electrons with a U may settle in several states, and this is the lowest that a search found in this cell.", "It is a half-metal, with its gap in the minority spin.", "The crystal comes out as a metal with its U, which suits insulators: a U favours moments, and an order of charges or orbitals that would open a gap can be missed.", "That build's U acts on slightly different orbitals, and its runs started from the ground state's moments, but not from its filling of the orbitals. Of the runs with and without the coupling, the DFT code warned, as it usually does for a metal with a U, that a state with another order of spins, orbitals or charges may be lower and have a gap.", "With spin–orbit coupling, Ir's spin density can point many ways within each atom, and r²SCAN has no unique form for that. The run with it takes the locally collinear form, which follows the spin's direction at each point. The gap and Ir's spin can depend strongly on that choice, and on the code. The projected form, which is the DFT code's default and takes only the spin along one axis, tends to give narrower gaps, and the multicollinear form wider ones. None is known to be the most accurate.", "The integral of the spin density's size, whatever its direction, is 6.20 μB per formula unit with the coupling and 6.35 without it."]}}